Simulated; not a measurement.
{"formula": "Th4GeTe4", "space_group": "C2/m", "property": "electric field gradients and quadrupole couplings", "method": {"name": "r²SCAN+rVV10", "program": "dft", "known_error": "In our tests on 74 crystals, 83 quadrupole couplings of various elements lay typically 10% from the measured ones, and within 25% four times in five, though small ones can be far off."}, "notes": ["The gradients are for atoms at rest. Vzz is the tensor's principal value of largest size. A coupling is the size of eQVzz/h, for the isotope's tabulated quadrupole moment Q (Stone, IAEA, INDC(NDS)-0833, 2021). A site's number counts its element's sites in the structure's order.", "Spin–orbit coupling is left out, which can move the gradients at and beside Th and Te. In our tests it moved some heavy elements' by next to nothing, and Bi's in Bi₂Se₃ by over half.", "We haven't compared a gradient at Th1 and Th2 with measurement, so the known error doesn't cover it."], "caution": "Some of these results are doubtful; see the notes after them.", "values": {"sites": {"Th1": {"Vzz_1e21_V_per_m2": -8.2, "asymmetry": 0.22, "isotope": "229Th", "quadrupole_coupling_size_MHz": 617, "highest_NQR_line_MHz": 183}, "Th2": {"Vzz_1e21_V_per_m2": 5.79, "asymmetry": 0.2, "isotope": "229Th", "quadrupole_coupling_size_MHz": 436, "highest_NQR_line_MHz": 130}, "Ge": {"Vzz_1e21_V_per_m2": 1.37, "asymmetry": 0.23, "Vzz_axis": "at 89° to its shortest bond (to Th)", "isotope": "73Ge", "quadrupole_coupling_size_MHz": 6.47, "highest_NQR_line_MHz": 1.07}, "Te1": {"Vzz_1e21_V_per_m2": -1.88, "asymmetry": 0.23}, "Te2": {"Vzz_1e21_V_per_m2": 2.24, "asymmetry": 0.9}}}, "structure": {"cell": {"a": 14.54, "b": 4.372, "c": 10.831, "beta": 120.17}, "sites": [["Th", "4i", 0.1887, 0, 0.2831], ["Th", "4i", 0.4081, 0, 0.0871], ["Ge", "2a", 0, 0, 0], ["Te", "4i", 0.1845, 0, 0.7848], ["Te", "4i", 0.4006, 0, 0.5913]], "relaxed_in": "r²SCAN+rVV10", "starting_structure": "a calculated one from the Alexandria database"}, "ground_state": {"method": "r²SCAN+rVV10", "program": "dft", "energy_above_hull_meV_per_atom": 4, "magnetic_order": "none"}, "notes_on_the_results": {"notes": ["By Löwdin's projections, Ge's p orbital along the axis of Vzz holds 1.06 electrons, and the two across it 1.05 each on average. These counts move charge from anions to cations, so they compare only between sites with like neighbours, and to about 0.03 electron. In our tests an imbalance of under 0.2 electron followed the gradient poorly.", "At Th1, Th2, Te1 and Te2, a coarser mesh of k-points may change the gradient by up to a quarter, or by 0.04 × 10²¹ V/m² where it is small.", "Where the asymmetry is near 1, Vzz's sign and axis say little."]}, "run_times": {"this_property": ["r²SCAN+rVV10 single point with electric field gradients, 2 runs (9 atoms): 45 s (735 k-points) and 76 s (1,440 k-points) on 16 vCPUs (Intel Xeon).", "r²SCAN+rVV10 single point (9 atoms, 300 k-points): 29 s on 16 vCPUs (Intel Xeon).", "Together these used 40 vCPU-minutes."]}}